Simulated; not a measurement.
{"formula": "GeSb4S7", "space_group": "P2_1/m", "property": "self-trapping of a carrier as a small polaron", "of": {"carrier": "hole"}, "method": {"name": "r²SCAN+rVV10 supercell at one k-point, searched from several distortions in PBEsol, with the carrier's self-interaction avoided by taking its energy from an orbital of the distorted, neutral cell and its forces from a run with a twentieth of it, and corrected for the cell's size", "program": "VASP 6.6.1, with our DFT code for the permittivities, and pydefect 0.10.1 for the correction", "known_error": "In 34 cases in oxides and halides, of which only three were free holes, it agreed with measurement on whether a carrier traps itself."}, "notes": ["Only a few of the crystal's bonds and sites were distorted, so a trap elsewhere isn't ruled out.", "The values leave out spin–orbit coupling.", "The remaining notes are on the crystal's structure and ground state.", "The gap in r²SCAN+rVV10 is typically 20 to 30% too narrow, by our tests."], "caution": "Some of these results are doubtful; see the notes after them.", "values": {"trapping_energy_eV": 0.0}, "structure": {"cell": {"a": 11.343, "b": 3.814, "c": 13.97, "beta": 104.97}, "sites": [["Ge", "2e", 0.1377, 0.25, 0.2924], ["Sb", "2e", 0.4245, 0.25, 0.8759], ["Sb", "2e", 0.555, 0.25, 0.613], ["Sb", "2e", 0.8378, 0.25, 0.0272], ["Sb", "2e", 0.8479, 0.25, 0.4515], ["S", "2e", 0.0099, 0.25, 0.6088], ["S", "2e", 0.026, 0.25, 0.8923], ["S", "2e", 0.261, 0.25, 0.4617], ["S", "2e", 0.3926, 0.25, 0.0434], ["S", "2e", 0.5409, 0.25, 0.3172], ["S", "2e", 0.7386, 0.25, 0.7524], ["S", "2e", 0.7467, 0.25, 0.1744]], "relaxed_in": "r²SCAN+rVV10", "starting_structure": "a guess, made by putting other elements into another crystal's structure, and relaxing or resizing it with learned potentials"}, "ground_state": {"method": "r²SCAN+rVV10", "program": "our DFT code", "energy_above_hull_meV_per_atom": 25, "magnetic_order": "none"}, "notes_on_the_results": {"notes": ["The supercell has 72 atoms, and its images lie 11.3 Å apart. In that cell, at one mean-value k-point, away from Γ, VASP relaxed seven starting distortions with PBEsol, in which none bound the hole, and then the likeliest of them with r²SCAN+rVV10. In r²SCAN+rVV10, at that k-point, the undistorted cell's highest filled orbital is 71% on S, 19% on Ge and 11% on Sb, counting only what lies within spheres about the atoms.", "No self-trapped hole was found. Held on a single Ge (one with 3 S neighbours), it costs 0.02 eV more than a free hole at the valence-band top, and is on the verge of spreading out. So the trapping energy is given as 0, though that cost is within this method's error. A large polaron, wider than the cell, isn't ruled out.", "A starting distortion around a single atom was calculated for S, Ge and Sb. A lower state may have been missed, since the starting structures covered three of the seven sites of S.", "The remaining notes are on the crystal's structure and ground state.", "Learned potentials relaxed some other structures of this formula and put them higher, and DFT didn't calculate them, so one may still be lower."]}, "run_times": {"this_property": ["Our DFT code, r²SCAN single point (24 atoms, 18 k-points): 16 s on 4 vCPUs (AMD EPYC).", "Our DFT code, r²SCAN single point (24 atoms, 72 k-points): 10 s on 16 vCPUs (AMD EPYC).", "Our DFT code, r²SCAN single point with band energies, 2 runs (24 atoms, 18 k-points): 15 s (bands at 51 k-points) and 15 s (bands at 26 k-points) on 16 vCPUs (AMD EPYC).", "Our DFT code, r²SCAN DFPT Γ-point phonons, permittivity and Born charges with their ground state (24 atoms, 42 k-points, further k-points of its own for the field's response): 3.6 min on 16 vCPUs (AMD EPYC).", "Our DFT code, r²SCAN DFPT Γ-point phonons with their ground state (24 atoms, 160 k-points): 11 min on 16 vCPUs (AMD EPYC).", "pydefect, finite-size charge corrections: 9 s on 4 vCPUs (Intel Xeon)."]}}